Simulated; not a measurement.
{"formula": "AgGeTeS", "space_group": "Cm", "property": "relaxed structure and formation energy", "method": {"name": "r²SCAN+rVV10", "program": "dft"}, "notes": ["A learned potential took the relaxation's first steps, and DFT finished it. No distortion of lower symmetry was looked for, except any that an order of spins or orbitals brings, so the crystal may be unstable against one.", "The values with spin–orbit coupling rest on a further run, with no atom moved. All the others leave it out.", "The hull is built from a list of measured and predicted phases of these elements, in the same method. Most of those were relaxed by a learned potential and then loosely by DFT, which in a few left the potential's cell as it was.", "In our tests the cohesive energies of 22 transition metals missed by 0.4 eV per atom on average, and a compound carries its elements' errors in proportion.", "The states at the Fermi level are averaged over about 0.1 eV.", "The formation energy is relative to fcc Ag, diamond Ge, trigonal Te and orthorhombic S₈.", "Our list of phases has no other structure of this formula, so none was compared."], "values": {"formation_energy_eV_per_atom": -0.092, "energy_above_hull_meV_per_atom": 106, "cohesive_energy_eV_per_atom": 3.29, "band_gap_eV": 0.0, "states_at_fermi_level_per_eV_per_atom": 0.17, "unenhanced_sommerfeld_coefficient_mJ_per_K2_per_mol_of_atoms": 0.41, "density_g_per_cm3": 5.67, "volume_Å3_per_atom": 24.92, "magnetic_order": "none", "formation_energy_with_spin_orbit_eV_per_atom": -0.088, "band_gap_with_spin_orbit_eV": 0.0, "states_at_fermi_level_with_spin_orbit_per_eV_per_atom": 0.18, "dimensions_of_bonding": 3, "is_polar": true, "nearest_neighbours_Å": {"Ge–S": 2.21, "Ag–S": 2.59, "Ge–Te": 2.73}, "neighbours": {"Ag": "3 S (1 at 2.59 and 2 at 2.62 Å), 2 Te at 2.85 and 3.70 Å and 3 Ge (1 at 3.57 and 2 at 3.69 Å) [1 more S at 3.73 Å]", "Ge": "1 S at 2.21 Å and 3 Te (1 at 2.73 and 2 at 2.74 Å) [GeSTe₃, with angles of 95, 106, 110 and 135°]", "Te": "3 Ge (1 at 2.73 and 2 at 2.74 Å) and 2 Ag at 2.85 and 3.70 Å", "S": "1 Ge at 2.21 Å and 3 Ag (1 at 2.59 and 2 at 2.62 Å)"}, "lowest_mixture_of_other_formulas": [{"formula": "Ag2Te", "space_group": "P2_1/c", "share_of_atoms": 0.375, "formation_energy_eV_per_atom": -0.081, "structure_is_from": "the Materials Project"}, {"formula": "GeS2", "space_group": "I-42d", "share_of_atoms": 0.375, "formation_energy_eV_per_atom": -0.399, "structure_is_from": "the Materials Project"}, {"formula": "GeTe", "space_group": "R-3m", "share_of_atoms": 0.25, "formation_energy_eV_per_atom": -0.069, "structure_is_from": "Alexandria"}], "energy_above_that_mixture_meV_per_atom": 106}, "structure": {"cell": {"a": 6.27, "b": 5.051, "c": 6.339, "beta": 96.82}, "sites": [["Ag", "2a", 0, 0, 0], ["Ge", "2a", 0.4397, 0, 0.4123], ["Te", "2a", 0.8678, 0, 0.5536], ["S", "2a", 0.4164, 0, 0.0618]], "relaxed_in": "r²SCAN+rVV10", "before_relaxation": {"source": "a calculated one from the Alexandria database", "space_group": "Cm", "cell": {"a": 6.711, "b": 4.973, "c": 6.669, "beta": 102.35}, "sites": [["Ag", "2a", 0, 0, 0], ["Ge", "2a", 0.4498, 0, 0.4143], ["Te", "2a", 0.8713, 0, 0.5588], ["S", "2a", 0.3947, 0, 0.0719]]}}, "notes_on_the_results": {"notes": ["Through its 2 Te and 3 S, Ag shares edges with 2 Ge, and corners with 8 Ag (Ag–S/Te–Ag 101 to 150°) and 5 Ge. Through its 3 Te and 1 S, Ge shares edges with 2 Ag, and corners with 5 Ag and 6 Ge (Ge–Te–Ge 95 to 135°).", "No lower state came from starting with parallel spins."], "on_the_method": {"known_error": "On compounds with a large volume per atom in our tests, it missed measured formation enthalpies by 0.06 eV per atom and volumes by 1.7% on average. Its competing phases and elements may have used any of our builds. Put on one zero, their energies agreed within 0.13 meV per atom in nine of ten, but about one magnetic run in fifty ended in another state."}}, "run_times": {"relaxation_and_ground_state": ["The learned potential PET-MAD, first guess at the structure, which DFT may not use (4 atoms): 10 s on 4 vCPUs (Intel Xeon).", "r²SCAN+rVV10 single point, 4 runs (4 atoms): from 10 s (360 k-points, light settings) to 17 s (360 k-points, spin-polarised, light settings) on 4 vCPUs (AMD EPYC), summing to 53 s.", "r²SCAN+rVV10 relaxation, 2 runs (4 atoms, 9 steps): 18 s (384 k-points) and 60 s (2,312 k-points) on 16 vCPUs (AMD EPYC).", "r²SCAN+rVV10 single point with band energies (4 atoms, 486 k-points, bands at 554 k-points): 12 s on 16 vCPUs (AMD EPYC).", "r²SCAN+rVV10 single point with density of states (4 atoms, 1,372 k-points): 14 s on 16 vCPUs (AMD EPYC).", "r²SCAN+rVV10+SOC single point with density of states (4 atoms, 1,372 k-points): 38 s on 16 vCPUs (AMD EPYC).", "Together these used 42 vCPU-minutes."]}}